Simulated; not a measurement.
{"series": "Responses to fields and strains: Al0.75Sc0.25N with n C on anion sites and n O on anion sites, in a cell of 48 formula units, stress-free", "what_changes": "the number n", "about": "These values are gathered from the members' own records, and the series may have further members that aren't given here. A pair of members is compared in the methods that have both. The methods disagree on it if two put it in opposite orders, each by more than any stated margin, and it's otherwise too close to tell if one is within that margin. Signs are counted likewise. A percentage is null where the mean size is within the margin. Agreement between methods doesn't show that they're right.", "quantities": [{"quantity": "the wurtzite phase's static permittivity along c", "methods_and_checks": ["DFT, for one domain at 0 K, from structures that the learned potential PET-MAD proposed. Each functional has its own relaxations. Against measurements, the static permittivity of stress-free cells in r²SCAN+rVV10 had errors of −35 to +15% (9 values) in AlN and its alloys."], "members": [{"member": "n = 0 (Al36Sc12N48)", "r²SCAN+rVV10": 11.97, "r²SCAN": 11.98, "PBEsol": 12.8, "LDA": 12.58, "HSE06": 11.86}, {"member": "n = 1 (Al36Sc12CN46O)", "r²SCAN+rVV10": 12.84, "r²SCAN": 12.85, "PBEsol": 13.8, "LDA": 13.59, "HSE06": 12.72}, {"member": "n = 2 (Al36Sc12C2N44O2)", "r²SCAN+rVV10": 14.07, "r²SCAN": 14.13, "PBEsol": 15.2, "LDA": 14.96, "HSE06": 14.03}], "agreement": {"margin": 0.05, "all methods": {"on_each_member's_sign": {"agree": 3, "disagree": 0}, "on_each_pair's_order": {"agree": 3, "disagree": 0}}, "r²SCAN against r²SCAN+rVV10": {"on_each_member's_sign": {"agree": 3, "disagree": 0}, "on_each_pair's_order": {"agree": 3, "disagree": 0}, "mean_difference": 0.0267, "mean_absolute_difference_as_percent_of_the_mean_size": 0.2, "mean_absolute_difference_in_changes_between_members_as_percent_of_their_mean_size": 2.4}, "PBEsol against r²SCAN+rVV10": {"on_each_member's_sign": {"agree": 3, "disagree": 0}, "on_each_pair's_order": {"agree": 3, "disagree": 0}, "mean_difference": 0.973, "mean_absolute_difference_as_percent_of_the_mean_size": 7.5, "mean_absolute_difference_in_changes_between_members_as_percent_of_their_mean_size": 14.3}, "LDA against r²SCAN+rVV10": {"on_each_member's_sign": {"agree": 3, "disagree": 0}, "on_each_pair's_order": {"agree": 3, "disagree": 0}, "mean_difference": 0.75, "mean_absolute_difference_as_percent_of_the_mean_size": 5.8, "mean_absolute_difference_in_changes_between_members_as_percent_of_their_mean_size": 13.3}, "HSE06 against r²SCAN+rVV10": {"on_each_member's_sign": {"agree": 3, "disagree": 0}, "on_each_pair's_order": {"agree": 3, "disagree": 0}, "mean_difference": -0.09, "mean_absolute_difference_as_percent_of_the_mean_size": 0.7, "mean_absolute_difference_in_changes_between_members_as_percent_of_their_mean_size": 3.8}}}, {"quantity": "the wurtzite phase's e33, in C/m²", "methods_and_checks": ["DFT, for one domain at 0 K, from structures that the learned potential PET-MAD proposed. Each functional has its own relaxations. Against measurements, the constants e of stress-free cells in r²SCAN+rVV10 had errors of −13 to +24% (14 values) in AlN and its alloys."], "members": [{"member": "n = 0 (Al36Sc12N48)", "r²SCAN+rVV10": 2.25, "r²SCAN": 2.17, "PBEsol": 2.36, "LDA": 2.49, "HSE06": 2.27}, {"member": "n = 1 (Al36Sc12CN46O)", "r²SCAN+rVV10": 2.39, "r²SCAN": 2.3, "PBEsol": 2.53, "LDA": 2.66, "HSE06": 2.4}, {"member": "n = 2 (Al36Sc12C2N44O2)", "r²SCAN+rVV10": 2.5, "r²SCAN": 2.42, "PBEsol": 2.68, "LDA": 2.82, "HSE06": 2.52}], "agreement": {"margin": 0.015, "all methods": {"on_each_member's_sign": {"agree": 3, "disagree": 0}, "on_each_pair's_order": {"agree": 3, "disagree": 0}}, "r²SCAN against r²SCAN+rVV10": {"on_each_member's_sign": {"agree": 3, "disagree": 0}, "on_each_pair's_order": {"agree": 3, "disagree": 0}, "mean_difference": -0.0833, "mean_absolute_difference_as_percent_of_the_mean_size": 3.5, "mean_absolute_difference_in_changes_between_members_as_percent_of_their_mean_size": 4.0}, "PBEsol against r²SCAN+rVV10": {"on_each_member's_sign": {"agree": 3, "disagree": 0}, "on_each_pair's_order": {"agree": 3, "disagree": 0}, "mean_difference": 0.143, "mean_absolute_difference_as_percent_of_the_mean_size": 6.0, "mean_absolute_difference_in_changes_between_members_as_percent_of_their_mean_size": 28.0}, "LDA against r²SCAN+rVV10": {"on_each_member's_sign": {"agree": 3, "disagree": 0}, "on_each_pair's_order": {"agree": 3, "disagree": 0}, "mean_difference": 0.277, "mean_absolute_difference_as_percent_of_the_mean_size": 11.6, "mean_absolute_difference_in_changes_between_members_as_percent_of_their_mean_size": 32.0}, "HSE06 against r²SCAN+rVV10": {"on_each_member's_sign": {"agree": 3, "disagree": 0}, "on_each_pair's_order": {"agree": 3, "disagree": 0}, "mean_difference": 0.0167, "mean_absolute_difference_as_percent_of_the_mean_size": 0.7, "mean_absolute_difference_in_changes_between_members_as_percent_of_their_mean_size": 4.0}}}, {"quantity": "the wurtzite phase's d33 with its plane clamped, in pm/V", "methods_and_checks": ["DFT, for one domain at 0 K, from structures that the learned potential PET-MAD proposed. Each functional has its own relaxations. Against measurements, the constants d of stress-free cells in r²SCAN+rVV10 had errors of −22 to +28% (9 values) in AlN and its alloys."], "members": [{"member": "n = 0 (Al36Sc12N48)", "r²SCAN+rVV10": 9.06, "r²SCAN": 8.66, "PBEsol": 10.55, "LDA": 10.84, "HSE06": 9.2}, {"member": "n = 1 (Al36Sc12CN46O)", "r²SCAN+rVV10": 9.89, "r²SCAN": 9.45, "PBEsol": 11.69, "LDA": 12.0, "HSE06": 10.06}, {"member": "n = 2 (Al36Sc12C2N44O2)", "r²SCAN+rVV10": 10.58, "r²SCAN": 10.13, "PBEsol": 12.73, "LDA": 13.03, "HSE06": 10.8}], "agreement": {"margin": 0.05, "all methods": {"on_each_member's_sign": {"agree": 3, "disagree": 0}, "on_each_pair's_order": {"agree": 3, "disagree": 0}}, "r²SCAN against r²SCAN+rVV10": {"on_each_member's_sign": {"agree": 3, "disagree": 0}, "on_each_pair's_order": {"agree": 3, "disagree": 0}, "mean_difference": -0.43, "mean_absolute_difference_as_percent_of_the_mean_size": 4.4, "mean_absolute_difference_in_changes_between_members_as_percent_of_their_mean_size": 3.3}, "PBEsol against r²SCAN+rVV10": {"on_each_member's_sign": {"agree": 3, "disagree": 0}, "on_each_pair's_order": {"agree": 3, "disagree": 0}, "mean_difference": 1.81, "mean_absolute_difference_as_percent_of_the_mean_size": 18.4, "mean_absolute_difference_in_changes_between_members_as_percent_of_their_mean_size": 43.4}, "LDA against r²SCAN+rVV10": {"on_each_member's_sign": {"agree": 3, "disagree": 0}, "on_each_pair's_order": {"agree": 3, "disagree": 0}, "mean_difference": 2.11, "mean_absolute_difference_as_percent_of_the_mean_size": 21.5, "mean_absolute_difference_in_changes_between_members_as_percent_of_their_mean_size": 44.1}, "HSE06 against r²SCAN+rVV10": {"on_each_member's_sign": {"agree": 3, "disagree": 0}, "on_each_pair's_order": {"agree": 3, "disagree": 0}, "mean_difference": 0.177, "mean_absolute_difference_as_percent_of_the_mean_size": 1.8, "mean_absolute_difference_in_changes_between_members_as_percent_of_their_mean_size": 5.3}}}, {"quantity": "the wurtzite phase's thickness coupling kt², in %", "methods_and_checks": ["DFT, for one domain at 0 K, from structures that the learned potential PET-MAD proposed. Each functional has its own relaxations. Against measurements, the coupling of stress-free cells in r²SCAN+rVV10 had errors of −4 to +94% (7 values) in AlN and its alloys."], "members": [{"member": "n = 0 (Al36Sc12N48)", "r²SCAN+rVV10": 16.1, "r²SCAN": 15.0, "PBEsol": 18.0, "LDA": 19.5, "HSE06": 16.6}, {"member": "n = 1 (Al36Sc12CN46O)", "r²SCAN+rVV10": 17.2, "r²SCAN": 16.0, "PBEsol": 19.4, "LDA": 21.0, "HSE06": 17.7}, {"member": "n = 2 (Al36Sc12C2N44O2)", "r²SCAN+rVV10": 17.5, "r²SCAN": 16.4, "PBEsol": 20.2, "LDA": 21.7, "HSE06": 18.0}], "agreement": {"margin": 0.15, "all methods": {"on_each_member's_sign": {"agree": 3, "disagree": 0}, "on_each_pair's_order": {"agree": 3, "disagree": 0}}, "r²SCAN against r²SCAN+rVV10": {"on_each_member's_sign": {"agree": 3, "disagree": 0}, "on_each_pair's_order": {"agree": 3, "disagree": 0}, "mean_difference": -1.13, "mean_absolute_difference_as_percent_of_the_mean_size": 6.7, "mean_absolute_difference_in_changes_between_members_as_percent_of_their_mean_size": 7.1}, "PBEsol against r²SCAN+rVV10": {"on_each_member's_sign": {"agree": 3, "disagree": 0}, "on_each_pair's_order": {"agree": 3, "disagree": 0}, "mean_difference": 2.27, "mean_absolute_difference_as_percent_of_the_mean_size": 13.4, "mean_absolute_difference_in_changes_between_members_as_percent_of_their_mean_size": 57.1}, "LDA against r²SCAN+rVV10": {"on_each_member's_sign": {"agree": 3, "disagree": 0}, "on_each_pair's_order": {"agree": 3, "disagree": 0}, "mean_difference": 3.8, "mean_absolute_difference_as_percent_of_the_mean_size": 22.4, "mean_absolute_difference_in_changes_between_members_as_percent_of_their_mean_size": 57.1}, "HSE06 against r²SCAN+rVV10": {"on_each_member's_sign": {"agree": 3, "disagree": 0}, "on_each_pair's_order": {"agree": 3, "disagree": 0}, "mean_difference": 0.5, "mean_absolute_difference_as_percent_of_the_mean_size": 3.0, "mean_absolute_difference_in_changes_between_members_as_percent_of_their_mean_size": 0.0}}}, {"quantity": "the wurtzite phase's C33, in GPa", "methods_and_checks": ["DFT, for one domain at 0 K, from structures that the learned potential PET-MAD proposed. Each functional has its own relaxations. Against measurements, the stiffness of stress-free cells in r²SCAN+rVV10 had errors of −16 to +14% (19 values) in AlN and its alloys."], "members": [{"member": "n = 0 (Al36Sc12N48)", "r²SCAN+rVV10": 248.0, "r²SCAN": 251.0, "PBEsol": 224.0, "LDA": 230.0, "HSE06": 246.0}, {"member": "n = 1 (Al36Sc12CN46O)", "r²SCAN+rVV10": 241.0, "r²SCAN": 243.0, "PBEsol": 216.0, "LDA": 222.0, "HSE06": 239.0}, {"member": "n = 2 (Al36Sc12C2N44O2)", "r²SCAN+rVV10": 236.0, "r²SCAN": 238.0, "PBEsol": 210.0, "LDA": 216.0, "HSE06": 233.0}], "agreement": {"margin": 1.5, "all methods": {"on_each_member's_sign": {"agree": 3, "disagree": 0}, "on_each_pair's_order": {"agree": 3, "disagree": 0}}, "r²SCAN against r²SCAN+rVV10": {"on_each_member's_sign": {"agree": 3, "disagree": 0}, "on_each_pair's_order": {"agree": 3, "disagree": 0}, "mean_difference": 2.33, "mean_absolute_difference_as_percent_of_the_mean_size": 1.0, "mean_absolute_difference_in_changes_between_members_as_percent_of_their_mean_size": 8.3}, "PBEsol against r²SCAN+rVV10": {"on_each_member's_sign": {"agree": 3, "disagree": 0}, "on_each_pair's_order": {"agree": 3, "disagree": 0}, "mean_difference": -25.0, "mean_absolute_difference_as_percent_of_the_mean_size": 10.3, "mean_absolute_difference_in_changes_between_members_as_percent_of_their_mean_size": 16.7}, "LDA against r²SCAN+rVV10": {"on_each_member's_sign": {"agree": 3, "disagree": 0}, "on_each_pair's_order": {"agree": 3, "disagree": 0}, "mean_difference": -19.0, "mean_absolute_difference_as_percent_of_the_mean_size": 7.9, "mean_absolute_difference_in_changes_between_members_as_percent_of_their_mean_size": 16.7}, "HSE06 against r²SCAN+rVV10": {"on_each_member's_sign": {"agree": 3, "disagree": 0}, "on_each_pair's_order": {"agree": 3, "disagree": 0}, "mean_difference": -2.33, "mean_absolute_difference_as_percent_of_the_mean_size": 1.0, "mean_absolute_difference_in_changes_between_members_as_percent_of_their_mean_size": 8.3}}}]}